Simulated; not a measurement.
{"formula": "GeP7", "space_group": "P2_1/c", "property": "band gap under pressure", "method": {"name": "r²SCAN, from cells of slightly less and more volume with the shape and atoms relaxed, at 0 K", "program": "dft", "known_error": "In our tests of r²SCAN on nine mostly stiff crystals without moments, the gap's dE/d ln V was on average 1.0 eV from the measured one and its dE/dP 7 meV per GPa, though a soft crystal's error per GPa can be many times that."}, "values": {"gap_slope_with_pressure_meV_per_GPa": -61.3, "gap_slope_with_log_volume_eV": 1.68, "least_direct_gap_slope_with_log_volume_eV": 2.8, "hydrostatic_bulk_modulus_GPa": 27.4}, "structure": {"cell": {"a": 9.705, "b": 6.571, "c": 12.711, "beta": 121.2}, "sites": [["Ge", "4e", 0.151, 0.0618, 0.3932], ["P", "4e", 0.0437, 0.0733, 0.8192], ["P", "4e", 0.0539, 0.0949, 0.0839], ["P", "4e", 0.2722, 0.597, 0.4083], ["P", "4e", 0.2871, 0.564, 0.6868], ["P", "4e", 0.3618, 0.0652, 0.803], ["P", "4e", 0.3832, 0.1098, 0.3606], ["P", "4e", 0.3968, 0.0801, 0.0886]], "relaxed_in": "r²SCAN", "starting_structure": "a guess, made by putting other elements into another crystal's structure, and relaxing or resizing it with learned potentials"}, "ground_state": {"method": "r²SCAN", "program": "dft", "energy_above_hull_meV_per_atom": 79, "band_gap_eV": 0.77, "magnetic_order": "none"}, "notes_on_the_results": {"notes": ["With 2% less and more volume (steps of 0.02 in ln V), and the shape and atoms relaxed, the pressure changes by +0.58 and −0.52 GPa, which is a bulk modulus of 27.4 GPa. Each 1% of volume changes a by 0.14%, b by 0.46% and c by 0.29%, and the angles too.", "The r²SCAN gap changes by −35 meV when squeezed and by +33 meV when stretched, so dE/d ln V is 1.68 eV and dE/dP is −61.3 meV per GPa.", "The least direct gap changes by −57 meV when squeezed and by +55 meV when stretched, so its dE/d ln V is 2.80 eV and its dE/dP is −102.2 meV per GPa.", "The remaining notes are on the crystal's structure and ground state.", "At its size, the gap in r²SCAN is typically 20 to 40% too narrow, by our tests, and can be under half the real one."]}, "run_times": {"this_property": ["r²SCAN relaxation in a fixed cell, 9 runs (32 atoms, 60 k-points): from 18 s (4 steps) to 76 s (5 steps) on 16 vCPUs, summing to 6.3 min.", "r²SCAN single point with band energies, 3 runs (32 atoms, 36 k-points, bands at 29 k-points): 9 to 26 s each on 16 vCPUs, summing to 59 s.", "Together these used 1.9 vCPU-hours."]}}